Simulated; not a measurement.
{"series": "one dangling bond's passivants (at H174, a dangling bond on N, backed by three Ga) in a stack of SiO₂ on the polar faces of GaN, by the passivant", "what_changes": "the passivant", "about": "These values are gathered from the members' own records, and the series may have further members that aren't given here. A pair of members is compared in the methods that have both. The methods disagree on it if two put it in opposite orders, each by more than any stated margin, and it's otherwise too close to tell if one is within that margin. Signs are counted likewise. A percentage is null where the mean size is within the margin. Agreement between methods doesn't show that they're right.", "quantities": [{"quantity": "the binding energy against the free atoms or radicals, in eV, with the Fermi level at mid-gap in GaN", "methods_and_checks": ["Plane-wave PAW DFT, with waves that fade out about a cutoff of 510 eV and end at 561, the one k-point (¼, ¼, ¼) and 0.01 eV of Gaussian smearing. The meta-GGA r²SCAN and the screened hybrid HSE06 each relaxed all the atoms, at a fixed lattice. The learned potential PET-MAD proposed the forms. Each defect is in its lowest held charge, and a group such as OH is whole unless a note says otherwise. A layer's band edges are calculated apart, in the same functional on a k-mesh, and lined up by the potential at its inner atoms. They are the bulk material's, and lack a thin layer's confinement, though a monolayer's are those of the lone sheet. A crystal's have r²SCAN's shift from spin–orbit coupling, which nothing else has, and a glass's lie in the tails of its bands. Against 10 measured activation energies of H₂'s reaction with dangling bonds and of the H's loss, with zero-point terms, HSE06 was 0.35 eV off on average (16% of their size). That missed our marks, but beat predicting no change between like cases. The others' mean misses were: HISS 0.36 eV (17%), r²SCAN 0.39 eV (18%). At the Si and Ge of a channel, its barriers counted from H₂ in the gas were on average 0.33 eV too low (21%), and its energies to free an H atom 0.48 eV too high (18%). Some of the measured barriers count from H₂ dissolved in the oxide, which could move that first error by 0.1 eV (6%) either way. Those are all in Si, SiGe, SiC or SiO₂, and no other material's, passivant's or step's energy was checked. r²SCAN's anharmonic X–H stretches were on average 2.6% from 12 measured ones, some of them on free surfaces. That failed our check, as it did no better between like cases than predicting no change. Against 10 measured levels of dangling bonds at Si and SiC under SiO₂, HSE06 was 0.58 eV off on average (28% of the gap). That failed our check, as it did no better between like cases than predicting no change. On Si its +1/0 levels were on average 0.31 eV too low (28%), and its 0/−1 levels 0.13 eV too high (12%). On SiC those of a C adatom over a second-layer C, which may not be the measured centre, were 2.01 eV too high (62%). On the hollow site, which was tried afterwards, its +1/0 level was 0.43 eV too low (13%), and its 0/−1 level 0.92 eV too high (28%). Against 46 measured levels of main-group defects in bulk crystals, placed in the middle of such stacks' channels, HSE06 gave a value for 43, and was 0.13 eV off on average (7% of the gap). That missed our marks, but beat predicting no change between like cases. Against 24 measured levels of transition metals placed likewise, HSE06 was 0.18 eV off on average (13% of the gap). That passed our check. Against 9 measured levels in insulators, which are less surely assigned, HSE06 gave a value for 7, and was 0.54 eV off on average (8% of the insulator's calculated gap), mostly too low. That missed our marks, but beat predicting no change between like cases. Against 36 measured valence offsets at insulators, HSE06 was 0.73 eV off on average (36% of their size), mostly too low. That missed our marks, but beat predicting no change between like cases. HSE06's isotropic hyperfine couplings were a median of 22% from 9 measured ones. That missed our marks, but beat predicting no change between like cases. For SiO₂ on the polar faces of GaN, the HSE06 barrier for holes from GaN into amorphous SiO₂, at its (0001) face, is 1.16 eV (53%) under the median of 4 laboratories' measurements, which span 1.4 eV. For SiO₂ on the polar faces of GaN, the HSE06 barrier for holes from GaN into amorphous SiO₂, at its (000-1) face, is 1.60 eV (60%) under the median of 2 laboratories' measurements, which span 1.1 eV. For SiO₂ on the polar faces of GaN, the HSE06 barrier for electrons from GaN into amorphous SiO₂, at its (0001) face, is 0.31 eV (11%) over one laboratory's measurement. For SiO₂ on the polar faces of GaN, the HSE06 barrier for electrons from GaN into amorphous SiO₂, at its (000-1) face, is 1.10 eV (52%) over one laboratory's measurement."], "members": [{"member": "Cl", "note": "The stack was built round an H atom at this site, so a larger passivant may have less room than one that was there as the insulator grew. In HSE06's charge −1 the passivant has left the defect's own atoms, and bonds to Ga29. In HSE06's charge −2 the passivant has left the defect's own atoms, and bonds to Ga29, Ga161 and Si192. With the passivant: In HSE06's charge −1 and −2 every held start rebonded, so that the defect left the site at which it was made, or spread into the glass. A level to a charge that stayed includes that rearrangement, which needn't be undone when the carrier returns. With the passivant: In r²SCAN charge +1 lies 0.48 eV lower, by its relaxation alone, once the defect has moved to a site nearby, which isn't counted here. With the passivant: In HSE06 these atoms have left their sites in the clean stack, by up to 2.0 Å: in charge +2, O164. The energies and levels of such a charge include that rearrangement. With the passivant: In HSE06's charge +2 the stack's own anions have bonded to each other (N6–O164), which takes two holes. A level that makes such a bond may be the stack's own, and the search reaches it beside only some defects. ", "HSE06": 0.67, "HISS": 0.71, "r²SCAN": 0.74}, {"member": "F", "note": "The stack was built round an H atom at this site, so a larger passivant may have less room than one that was there as the insulator grew. In HSE06's charge −1 the passivant has left the defect's own atoms, and bonds to Ga29 and Si192. In HSE06's charge −2 the passivant has left the defect's own atoms, and bonds to Ga29 and Si192. With the passivant: In HSE06's charge −1 and −2 every held start rebonded, so that the defect left the site at which it was made, or spread into the glass. A level to a charge that stayed includes that rearrangement, which needn't be undone when the carrier returns.", "HSE06": 2.0, "HISS": 1.97, "r²SCAN": 2.19}, {"member": "H", "HSE06": 4.91, "HISS": 4.95, "r²SCAN": 4.83}, {"member": "OH", "note": "The stack was built round an H atom at this site, so a larger passivant may have less room than one that was there as the insulator grew. In HSE06's charge +2 the group has come apart, as H268 has left it. With the passivant: In HSE06's charge +2 every held start rebonded, so that the defect left the site at which it was made, or spread into the glass. A level to a charge that stayed includes that rearrangement, which needn't be undone when the carrier returns. With the passivant: In r²SCAN charge +1 lies 0.26 eV lower, by its relaxation alone, once the defect has moved to a site nearby, which isn't counted here.", "HSE06": 2.09, "HISS": 2.03, "r²SCAN": 2.11}], "agreement": {"margin": 0.05, "all methods": {"on_each_member's_sign": {"agree": 4, "disagree": 0}, "on_each_pair's_order": {"agree": 5, "disagree": 1}}, "HISS against HSE06": {"on_each_member's_sign": {"agree": 4, "disagree": 0}, "on_each_pair's_order": {"agree": 6, "disagree": 0}, "mean_difference": -0.0025, "mean_absolute_difference_as_percent_of_the_mean_size": 1.8, "mean_absolute_difference_in_changes_between_members_as_percent_of_their_mean_size": 2.9}, "r²SCAN against HSE06": {"on_each_member's_sign": {"agree": 4, "disagree": 0}, "on_each_pair's_order": {"agree": 5, "disagree": 1}, "mean_difference": 0.05, "mean_absolute_difference_as_percent_of_the_mean_size": 3.7, "mean_absolute_difference_in_changes_between_members_as_percent_of_their_mean_size": 6.7}}}, {"quantity": "the energy that passivation takes up, in eV, with atoms exchanged with their elements and the Fermi level at mid-gap in GaN", "methods_and_checks": ["Plane-wave PAW DFT, with waves that fade out about a cutoff of 510 eV and end at 561, the one k-point (¼, ¼, ¼) and 0.01 eV of Gaussian smearing. The meta-GGA r²SCAN and the screened hybrid HSE06 each relaxed all the atoms, at a fixed lattice. The learned potential PET-MAD proposed the forms. Each defect is in its lowest held charge, and a group such as OH is whole unless a note says otherwise. A layer's band edges are calculated apart, in the same functional on a k-mesh, and lined up by the potential at its inner atoms. They are the bulk material's, and lack a thin layer's confinement, though a monolayer's are those of the lone sheet. A crystal's have r²SCAN's shift from spin–orbit coupling, which nothing else has, and a glass's lie in the tails of its bands. Against 10 measured activation energies of H₂'s reaction with dangling bonds and of the H's loss, with zero-point terms, HSE06 was 0.35 eV off on average (16% of their size). That missed our marks, but beat predicting no change between like cases. The others' mean misses were: HISS 0.36 eV (17%), r²SCAN 0.39 eV (18%). At the Si and Ge of a channel, its barriers counted from H₂ in the gas were on average 0.33 eV too low (21%), and its energies to free an H atom 0.48 eV too high (18%). Some of the measured barriers count from H₂ dissolved in the oxide, which could move that first error by 0.1 eV (6%) either way. Those are all in Si, SiGe, SiC or SiO₂, and no other material's, passivant's or step's energy was checked. r²SCAN's anharmonic X–H stretches were on average 2.6% from 12 measured ones, some of them on free surfaces. That failed our check, as it did no better between like cases than predicting no change. Against 10 measured levels of dangling bonds at Si and SiC under SiO₂, HSE06 was 0.58 eV off on average (28% of the gap). That failed our check, as it did no better between like cases than predicting no change. On Si its +1/0 levels were on average 0.31 eV too low (28%), and its 0/−1 levels 0.13 eV too high (12%). On SiC those of a C adatom over a second-layer C, which may not be the measured centre, were 2.01 eV too high (62%). On the hollow site, which was tried afterwards, its +1/0 level was 0.43 eV too low (13%), and its 0/−1 level 0.92 eV too high (28%). Against 46 measured levels of main-group defects in bulk crystals, placed in the middle of such stacks' channels, HSE06 gave a value for 43, and was 0.13 eV off on average (7% of the gap). That missed our marks, but beat predicting no change between like cases. Against 24 measured levels of transition metals placed likewise, HSE06 was 0.18 eV off on average (13% of the gap). That passed our check. Against 9 measured levels in insulators, which are less surely assigned, HSE06 gave a value for 7, and was 0.54 eV off on average (8% of the insulator's calculated gap), mostly too low. That missed our marks, but beat predicting no change between like cases. Against 36 measured valence offsets at insulators, HSE06 was 0.73 eV off on average (36% of their size), mostly too low. That missed our marks, but beat predicting no change between like cases. HSE06's isotropic hyperfine couplings were a median of 22% from 9 measured ones. That missed our marks, but beat predicting no change between like cases. For SiO₂ on the polar faces of GaN, the HSE06 barrier for holes from GaN into amorphous SiO₂, at its (0001) face, is 1.16 eV (53%) under the median of 4 laboratories' measurements, which span 1.4 eV. For SiO₂ on the polar faces of GaN, the HSE06 barrier for holes from GaN into amorphous SiO₂, at its (000-1) face, is 1.60 eV (60%) under the median of 2 laboratories' measurements, which span 1.1 eV. For SiO₂ on the polar faces of GaN, the HSE06 barrier for electrons from GaN into amorphous SiO₂, at its (0001) face, is 0.31 eV (11%) over one laboratory's measurement. For SiO₂ on the polar faces of GaN, the HSE06 barrier for electrons from GaN into amorphous SiO₂, at its (000-1) face, is 1.10 eV (52%) over one laboratory's measurement."], "members": [{"member": "Cl", "note": "The stack was built round an H atom at this site, so a larger passivant may have less room than one that was there as the insulator grew. In HSE06's charge −1 the passivant has left the defect's own atoms, and bonds to Ga29. In HSE06's charge −2 the passivant has left the defect's own atoms, and bonds to Ga29, Ga161 and Si192. With the passivant: In HSE06's charge −1 and −2 every held start rebonded, so that the defect left the site at which it was made, or spread into the glass. A level to a charge that stayed includes that rearrangement, which needn't be undone when the carrier returns. With the passivant: In r²SCAN charge +1 lies 0.48 eV lower, by its relaxation alone, once the defect has moved to a site nearby, which isn't counted here. With the passivant: In HSE06 these atoms have left their sites in the clean stack, by up to 2.0 Å: in charge +2, O164. The energies and levels of such a charge include that rearrangement. With the passivant: In HSE06's charge +2 the stack's own anions have bonded to each other (N6–O164), which takes two holes. A level that makes such a bond may be the stack's own, and the search reaches it beside only some defects. ", "HSE06": 0.64, "HISS": 0.5, "r²SCAN": 0.55}, {"member": "F", "note": "The stack was built round an H atom at this site, so a larger passivant may have less room than one that was there as the insulator grew. In HSE06's charge −1 the passivant has left the defect's own atoms, and bonds to Ga29 and Si192. In HSE06's charge −2 the passivant has left the defect's own atoms, and bonds to Ga29 and Si192. With the passivant: In HSE06's charge −1 and −2 every held start rebonded, so that the defect left the site at which it was made, or spread into the glass. A level to a charge that stayed includes that rearrangement, which needn't be undone when the carrier returns.", "HSE06": -1.23, "HISS": -1.32, "r²SCAN": -1.33}, {"member": "H", "HSE06": -2.65, "HISS": -2.69, "r²SCAN": -2.5}, {"member": "O in place of the N", "HSE06": -4.32, "HISS": -4.38, "r²SCAN": -4.23}, {"member": "OH", "note": "The stack was built round an H atom at this site, so a larger passivant may have less room than one that was there as the insulator grew. In HSE06's charge +2 the group has come apart, as H268 has left it. With the passivant: In HSE06's charge +2 every held start rebonded, so that the defect left the site at which it was made, or spread into the glass. A level to a charge that stayed includes that rearrangement, which needn't be undone when the carrier returns. With the passivant: In r²SCAN charge +1 lies 0.26 eV lower, by its relaxation alone, once the defect has moved to a site nearby, which isn't counted here.", "HSE06": -1.7, "HISS": -1.8, "r²SCAN": -1.66}, {"member": "S in place of the N", "note": "With the passivant: In HSE06's charge +2 every held start rebonded, so that the defect left the site at which it was made, or spread into the glass. A level to a charge that stayed includes that rearrangement, which needn't be undone when the carrier returns.", "HSE06": -1.61, "HISS": -1.68, "r²SCAN": -1.41}, {"member": "Se in place of the N", "note": "With the passivant: In HSE06's charge +2 every held start rebonded, so that the defect left the site at which it was made, or spread into the glass. A level to a charge that stayed includes that rearrangement, which needn't be undone when the carrier returns.", "HSE06": -0.94, "HISS": -0.99, "r²SCAN": -0.72}], "agreement": {"margin": 0.05, "all methods": {"on_each_member's_sign": {"agree": 7, "disagree": 0}, "on_each_pair's_order": {"agree": 21, "disagree": 0}}, "HISS against HSE06": {"on_each_member's_sign": {"agree": 7, "disagree": 0}, "on_each_pair's_order": {"agree": 21, "disagree": 0}, "mean_difference": -0.0786, "mean_absolute_difference_as_percent_of_the_mean_size": 4.2, "mean_absolute_difference_in_changes_between_members_as_percent_of_their_mean_size": 2.3}, "r²SCAN against HSE06": {"on_each_member's_sign": {"agree": 7, "disagree": 0}, "on_each_pair's_order": {"agree": 21, "disagree": 0}, "mean_difference": 0.0729, "mean_absolute_difference_as_percent_of_the_mean_size": 6.8, "mean_absolute_difference_in_changes_between_members_as_percent_of_their_mean_size": 8.8}}}, {"quantity": "the level 0/−1 with the passivant, in eV over the valence edge of GaN", "methods_and_checks": ["Plane-wave PAW DFT, with waves that fade out about a cutoff of 510 eV and end at 561, the one k-point (¼, ¼, ¼) and 0.01 eV of Gaussian smearing. The meta-GGA r²SCAN and the screened hybrid HSE06 each relaxed all the atoms, at a fixed lattice. The learned potential PET-MAD proposed the forms. Each defect is in its lowest held charge, and a group such as OH is whole unless a note says otherwise. A layer's band edges are calculated apart, in the same functional on a k-mesh, and lined up by the potential at its inner atoms. They are the bulk material's, and lack a thin layer's confinement, though a monolayer's are those of the lone sheet. A crystal's have r²SCAN's shift from spin–orbit coupling, which nothing else has, and a glass's lie in the tails of its bands. Against 10 measured activation energies of H₂'s reaction with dangling bonds and of the H's loss, with zero-point terms, HSE06 was 0.35 eV off on average (16% of their size). That missed our marks, but beat predicting no change between like cases. The others' mean misses were: HISS 0.36 eV (17%), r²SCAN 0.39 eV (18%). At the Si and Ge of a channel, its barriers counted from H₂ in the gas were on average 0.33 eV too low (21%), and its energies to free an H atom 0.48 eV too high (18%). Some of the measured barriers count from H₂ dissolved in the oxide, which could move that first error by 0.1 eV (6%) either way. Those are all in Si, SiGe, SiC or SiO₂, and no other material's, passivant's or step's energy was checked. r²SCAN's anharmonic X–H stretches were on average 2.6% from 12 measured ones, some of them on free surfaces. That failed our check, as it did no better between like cases than predicting no change. Against 10 measured levels of dangling bonds at Si and SiC under SiO₂, HSE06 was 0.58 eV off on average (28% of the gap). That failed our check, as it did no better between like cases than predicting no change. On Si its +1/0 levels were on average 0.31 eV too low (28%), and its 0/−1 levels 0.13 eV too high (12%). On SiC those of a C adatom over a second-layer C, which may not be the measured centre, were 2.01 eV too high (62%). On the hollow site, which was tried afterwards, its +1/0 level was 0.43 eV too low (13%), and its 0/−1 level 0.92 eV too high (28%). Against 46 measured levels of main-group defects in bulk crystals, placed in the middle of such stacks' channels, HSE06 gave a value for 43, and was 0.13 eV off on average (7% of the gap). That missed our marks, but beat predicting no change between like cases. Against 24 measured levels of transition metals placed likewise, HSE06 was 0.18 eV off on average (13% of the gap). That passed our check. Against 9 measured levels in insulators, which are less surely assigned, HSE06 gave a value for 7, and was 0.54 eV off on average (8% of the insulator's calculated gap), mostly too low. That missed our marks, but beat predicting no change between like cases. Against 36 measured valence offsets at insulators, HSE06 was 0.73 eV off on average (36% of their size), mostly too low. That missed our marks, but beat predicting no change between like cases. HSE06's isotropic hyperfine couplings were a median of 22% from 9 measured ones. That missed our marks, but beat predicting no change between like cases. For SiO₂ on the polar faces of GaN, the HSE06 barrier for holes from GaN into amorphous SiO₂, at its (0001) face, is 1.16 eV (53%) under the median of 4 laboratories' measurements, which span 1.4 eV. For SiO₂ on the polar faces of GaN, the HSE06 barrier for holes from GaN into amorphous SiO₂, at its (000-1) face, is 1.60 eV (60%) under the median of 2 laboratories' measurements, which span 1.1 eV. For SiO₂ on the polar faces of GaN, the HSE06 barrier for electrons from GaN into amorphous SiO₂, at its (0001) face, is 0.31 eV (11%) over one laboratory's measurement. For SiO₂ on the polar faces of GaN, the HSE06 barrier for electrons from GaN into amorphous SiO₂, at its (000-1) face, is 1.10 eV (52%) over one laboratory's measurement."], "members": [{"member": "Cl", "note": "In HSE06 these two charges are never the lowest together. The stack was built round an H atom at this site, so a larger passivant may have less room than one that was there as the insulator grew. In HSE06's charge −1 the passivant has left the defect's own atoms, and bonds to Ga29. In HSE06's charge −2 the passivant has left the defect's own atoms, and bonds to Ga29, Ga161 and Si192. With the passivant: In HSE06's charge −1 and −2 every held start rebonded, so that the defect left the site at which it was made, or spread into the glass. A level to a charge that stayed includes that rearrangement, which needn't be undone when the carrier returns. With the passivant: In r²SCAN charge +1 lies 0.48 eV lower, by its relaxation alone, once the defect has moved to a site nearby, which isn't counted here. With the passivant: In HSE06 these atoms have left their sites in the clean stack, by up to 2.0 Å: in charge +2, O164. The energies and levels of such a charge include that rearrangement. With the passivant: In HSE06's charge +2 the stack's own anions have bonded to each other (N6–O164), which takes two holes. A level that makes such a bond may be the stack's own, and the search reaches it beside only some defects. ", "HSE06": 3.12, "HISS": 3.52, "TASK": 2.75, "r²SCAN": 2.37}, {"member": "F", "note": "The stack was built round an H atom at this site, so a larger passivant may have less room than one that was there as the insulator grew. In HSE06's charge −1 the passivant has left the defect's own atoms, and bonds to Ga29 and Si192. In HSE06's charge −2 the passivant has left the defect's own atoms, and bonds to Ga29 and Si192. With the passivant: In HSE06's charge −1 and −2 every held start rebonded, so that the defect left the site at which it was made, or spread into the glass. A level to a charge that stayed includes that rearrangement, which needn't be undone when the carrier returns.", "HSE06": 1.87, "HISS": 2.0, "TASK": 1.27, "r²SCAN": 1.11}], "agreement": {"margin": 0.05, "HISS against HSE06": {"on_each_member's_sign": {"agree": 2, "disagree": 0}, "on_each_pair's_order": {"agree": 1, "disagree": 0}, "mean_difference": 0.265, "mean_absolute_difference_as_percent_of_the_mean_size": 10.6, "mean_absolute_difference_in_changes_between_members_as_percent_of_their_mean_size": 21.6}, "TASK against HSE06": {"on_each_member's_sign": {"agree": 2, "disagree": 0}, "on_each_pair's_order": {"agree": 1, "disagree": 0}, "mean_difference": -0.485, "mean_absolute_difference_as_percent_of_the_mean_size": 19.4, "mean_absolute_difference_in_changes_between_members_as_percent_of_their_mean_size": 18.4}, "r²SCAN against HSE06": {"on_each_member's_sign": {"agree": 2, "disagree": 0}, "on_each_pair's_order": {"agree": 1, "disagree": 0}, "mean_difference": -0.755, "mean_absolute_difference_as_percent_of_the_mean_size": 30.3, "mean_absolute_difference_in_changes_between_members_as_percent_of_their_mean_size": 0.8}}}, {"quantity": "the level −1/−2 with the passivant, in eV over the valence edge of GaN", "methods_and_checks": ["Plane-wave PAW DFT, with waves that fade out about a cutoff of 510 eV and end at 561, the one k-point (¼, ¼, ¼) and 0.01 eV of Gaussian smearing. The meta-GGA r²SCAN and the screened hybrid HSE06 each relaxed all the atoms, at a fixed lattice. The learned potential PET-MAD proposed the forms. Each defect is in its lowest held charge, and a group such as OH is whole unless a note says otherwise. A layer's band edges are calculated apart, in the same functional on a k-mesh, and lined up by the potential at its inner atoms. They are the bulk material's, and lack a thin layer's confinement, though a monolayer's are those of the lone sheet. A crystal's have r²SCAN's shift from spin–orbit coupling, which nothing else has, and a glass's lie in the tails of its bands. Against 10 measured activation energies of H₂'s reaction with dangling bonds and of the H's loss, with zero-point terms, HSE06 was 0.35 eV off on average (16% of their size). That missed our marks, but beat predicting no change between like cases. The others' mean misses were: HISS 0.36 eV (17%), r²SCAN 0.39 eV (18%). At the Si and Ge of a channel, its barriers counted from H₂ in the gas were on average 0.33 eV too low (21%), and its energies to free an H atom 0.48 eV too high (18%). Some of the measured barriers count from H₂ dissolved in the oxide, which could move that first error by 0.1 eV (6%) either way. Those are all in Si, SiGe, SiC or SiO₂, and no other material's, passivant's or step's energy was checked. r²SCAN's anharmonic X–H stretches were on average 2.6% from 12 measured ones, some of them on free surfaces. That failed our check, as it did no better between like cases than predicting no change. Against 10 measured levels of dangling bonds at Si and SiC under SiO₂, HSE06 was 0.58 eV off on average (28% of the gap). That failed our check, as it did no better between like cases than predicting no change. On Si its +1/0 levels were on average 0.31 eV too low (28%), and its 0/−1 levels 0.13 eV too high (12%). On SiC those of a C adatom over a second-layer C, which may not be the measured centre, were 2.01 eV too high (62%). On the hollow site, which was tried afterwards, its +1/0 level was 0.43 eV too low (13%), and its 0/−1 level 0.92 eV too high (28%). Against 46 measured levels of main-group defects in bulk crystals, placed in the middle of such stacks' channels, HSE06 gave a value for 43, and was 0.13 eV off on average (7% of the gap). That missed our marks, but beat predicting no change between like cases. Against 24 measured levels of transition metals placed likewise, HSE06 was 0.18 eV off on average (13% of the gap). That passed our check. Against 9 measured levels in insulators, which are less surely assigned, HSE06 gave a value for 7, and was 0.54 eV off on average (8% of the insulator's calculated gap), mostly too low. That missed our marks, but beat predicting no change between like cases. Against 36 measured valence offsets at insulators, HSE06 was 0.73 eV off on average (36% of their size), mostly too low. That missed our marks, but beat predicting no change between like cases. HSE06's isotropic hyperfine couplings were a median of 22% from 9 measured ones. That missed our marks, but beat predicting no change between like cases. For SiO₂ on the polar faces of GaN, the HSE06 barrier for holes from GaN into amorphous SiO₂, at its (0001) face, is 1.16 eV (53%) under the median of 4 laboratories' measurements, which span 1.4 eV. For SiO₂ on the polar faces of GaN, the HSE06 barrier for holes from GaN into amorphous SiO₂, at its (000-1) face, is 1.60 eV (60%) under the median of 2 laboratories' measurements, which span 1.1 eV. For SiO₂ on the polar faces of GaN, the HSE06 barrier for electrons from GaN into amorphous SiO₂, at its (0001) face, is 0.31 eV (11%) over one laboratory's measurement. For SiO₂ on the polar faces of GaN, the HSE06 barrier for electrons from GaN into amorphous SiO₂, at its (000-1) face, is 1.10 eV (52%) over one laboratory's measurement."], "members": [{"member": "Cl", "note": "In HSE06 these two charges are never the lowest together. The stack was built round an H atom at this site, so a larger passivant may have less room than one that was there as the insulator grew. In HSE06's charge −1 the passivant has left the defect's own atoms, and bonds to Ga29. In HSE06's charge −2 the passivant has left the defect's own atoms, and bonds to Ga29, Ga161 and Si192. With the passivant: In HSE06's charge −1 and −2 every held start rebonded, so that the defect left the site at which it was made, or spread into the glass. A level to a charge that stayed includes that rearrangement, which needn't be undone when the carrier returns. With the passivant: In r²SCAN charge +1 lies 0.48 eV lower, by its relaxation alone, once the defect has moved to a site nearby, which isn't counted here. With the passivant: In HSE06 these atoms have left their sites in the clean stack, by up to 2.0 Å: in charge +2, O164. The energies and levels of such a charge include that rearrangement. With the passivant: In HSE06's charge +2 the stack's own anions have bonded to each other (N6–O164), which takes two holes. A level that makes such a bond may be the stack's own, and the search reaches it beside only some defects. ", "HSE06": 2.45, "HISS": 2.84, "TASK": 2.16, "r²SCAN": 1.97}, {"member": "F", "note": "The stack was built round an H atom at this site, so a larger passivant may have less room than one that was there as the insulator grew. In HSE06's charge −1 the passivant has left the defect's own atoms, and bonds to Ga29 and Si192. In HSE06's charge −2 the passivant has left the defect's own atoms, and bonds to Ga29 and Si192. With the passivant: In HSE06's charge −1 and −2 every held start rebonded, so that the defect left the site at which it was made, or spread into the glass. A level to a charge that stayed includes that rearrangement, which needn't be undone when the carrier returns.", "HSE06": 2.22, "HISS": 2.66, "TASK": 1.79, "r²SCAN": 1.72}], "agreement": {"margin": 0.05, "HISS against HSE06": {"on_each_member's_sign": {"agree": 2, "disagree": 0}, "on_each_pair's_order": {"agree": 1, "disagree": 0}, "mean_difference": 0.415, "mean_absolute_difference_as_percent_of_the_mean_size": 17.8, "mean_absolute_difference_in_changes_between_members_as_percent_of_their_mean_size": 21.7}, "TASK against HSE06": {"on_each_member's_sign": {"agree": 2, "disagree": 0}, "on_each_pair's_order": {"agree": 1, "disagree": 0}, "mean_difference": -0.36, "mean_absolute_difference_as_percent_of_the_mean_size": 15.4, "mean_absolute_difference_in_changes_between_members_as_percent_of_their_mean_size": 60.9}, "r²SCAN against HSE06": {"on_each_member's_sign": {"agree": 2, "disagree": 0}, "on_each_pair's_order": {"agree": 1, "disagree": 0}, "mean_difference": -0.49, "mean_absolute_difference_as_percent_of_the_mean_size": 21.0, "mean_absolute_difference_in_changes_between_members_as_percent_of_their_mean_size": 8.7}}}, {"quantity": "the level +2/+1 with the passivant, in eV over the valence edge of GaN", "methods_and_checks": ["Plane-wave PAW DFT, with waves that fade out about a cutoff of 510 eV and end at 561, the one k-point (¼, ¼, ¼) and 0.01 eV of Gaussian smearing. The meta-GGA r²SCAN and the screened hybrid HSE06 each relaxed all the atoms, at a fixed lattice. The learned potential PET-MAD proposed the forms. Each defect is in its lowest held charge, and a group such as OH is whole unless a note says otherwise. A layer's band edges are calculated apart, in the same functional on a k-mesh, and lined up by the potential at its inner atoms. They are the bulk material's, and lack a thin layer's confinement, though a monolayer's are those of the lone sheet. A crystal's have r²SCAN's shift from spin–orbit coupling, which nothing else has, and a glass's lie in the tails of its bands. Against 10 measured activation energies of H₂'s reaction with dangling bonds and of the H's loss, with zero-point terms, HSE06 was 0.35 eV off on average (16% of their size). That missed our marks, but beat predicting no change between like cases. The others' mean misses were: HISS 0.36 eV (17%), r²SCAN 0.39 eV (18%). At the Si and Ge of a channel, its barriers counted from H₂ in the gas were on average 0.33 eV too low (21%), and its energies to free an H atom 0.48 eV too high (18%). Some of the measured barriers count from H₂ dissolved in the oxide, which could move that first error by 0.1 eV (6%) either way. Those are all in Si, SiGe, SiC or SiO₂, and no other material's, passivant's or step's energy was checked. r²SCAN's anharmonic X–H stretches were on average 2.6% from 12 measured ones, some of them on free surfaces. That failed our check, as it did no better between like cases than predicting no change. Against 10 measured levels of dangling bonds at Si and SiC under SiO₂, HSE06 was 0.58 eV off on average (28% of the gap). That failed our check, as it did no better between like cases than predicting no change. On Si its +1/0 levels were on average 0.31 eV too low (28%), and its 0/−1 levels 0.13 eV too high (12%). On SiC those of a C adatom over a second-layer C, which may not be the measured centre, were 2.01 eV too high (62%). On the hollow site, which was tried afterwards, its +1/0 level was 0.43 eV too low (13%), and its 0/−1 level 0.92 eV too high (28%). Against 46 measured levels of main-group defects in bulk crystals, placed in the middle of such stacks' channels, HSE06 gave a value for 43, and was 0.13 eV off on average (7% of the gap). That missed our marks, but beat predicting no change between like cases. Against 24 measured levels of transition metals placed likewise, HSE06 was 0.18 eV off on average (13% of the gap). That passed our check. Against 9 measured levels in insulators, which are less surely assigned, HSE06 gave a value for 7, and was 0.54 eV off on average (8% of the insulator's calculated gap), mostly too low. That missed our marks, but beat predicting no change between like cases. Against 36 measured valence offsets at insulators, HSE06 was 0.73 eV off on average (36% of their size), mostly too low. That missed our marks, but beat predicting no change between like cases. HSE06's isotropic hyperfine couplings were a median of 22% from 9 measured ones. That missed our marks, but beat predicting no change between like cases. For SiO₂ on the polar faces of GaN, the HSE06 barrier for holes from GaN into amorphous SiO₂, at its (0001) face, is 1.16 eV (53%) under the median of 4 laboratories' measurements, which span 1.4 eV. For SiO₂ on the polar faces of GaN, the HSE06 barrier for holes from GaN into amorphous SiO₂, at its (000-1) face, is 1.60 eV (60%) under the median of 2 laboratories' measurements, which span 1.1 eV. For SiO₂ on the polar faces of GaN, the HSE06 barrier for electrons from GaN into amorphous SiO₂, at its (0001) face, is 0.31 eV (11%) over one laboratory's measurement. For SiO₂ on the polar faces of GaN, the HSE06 barrier for electrons from GaN into amorphous SiO₂, at its (000-1) face, is 1.10 eV (52%) over one laboratory's measurement."], "members": [{"member": "OH", "note": "In HSE06 these two charges are never the lowest together. The stack was built round an H atom at this site, so a larger passivant may have less room than one that was there as the insulator grew. In HSE06's charge +2 the group has come apart, as H268 has left it. With the passivant: In HSE06's charge +2 every held start rebonded, so that the defect left the site at which it was made, or spread into the glass. A level to a charge that stayed includes that rearrangement, which needn't be undone when the carrier returns. With the passivant: In r²SCAN charge +1 lies 0.26 eV lower, by its relaxation alone, once the defect has moved to a site nearby, which isn't counted here.", "HSE06": 0.86, "HISS": 1.2, "TASK": 0.59, "r²SCAN": 0.25}, {"member": "S in place of the N", "note": "With the passivant: In HSE06's charge +2 every held start rebonded, so that the defect left the site at which it was made, or spread into the glass. A level to a charge that stayed includes that rearrangement, which needn't be undone when the carrier returns.", "HSE06": -0.08, "HISS": 0.1, "TASK": -0.81}, {"member": "Se in place of the N", "note": "In HSE06 these two charges are never the lowest together. With the passivant: In HSE06's charge +2 every held start rebonded, so that the defect left the site at which it was made, or spread into the glass. A level to a charge that stayed includes that rearrangement, which needn't be undone when the carrier returns.", "HSE06": 0.63, "HISS": 0.82, "TASK": -0.25, "r²SCAN": -0.11}], "agreement": {"margin": 0.05, "HISS against HSE06": {"on_each_member's_sign": {"agree": 2, "disagree": 1}, "on_each_pair's_order": {"agree": 3, "disagree": 0}, "mean_difference": 0.237, "mean_absolute_difference_as_percent_of_the_mean_size": 45.2, "mean_absolute_difference_in_changes_between_members_as_percent_of_their_mean_size": 17.0}, "TASK against HSE06": {"on_each_member's_sign": {"agree": 2, "disagree": 1}, "on_each_pair's_order": {"agree": 3, "disagree": 0}, "mean_difference": -0.627, "mean_absolute_difference_as_percent_of_the_mean_size": 119.7, "mean_absolute_difference_in_changes_between_members_as_percent_of_their_mean_size": 64.9}, "r²SCAN against HSE06": {"on_each_member's_sign": {"agree": 1, "disagree": 1}, "on_each_pair's_order": {"agree": 1, "disagree": 0}, "mean_difference": -0.675, "mean_absolute_difference_as_percent_of_the_mean_size": 90.6, "mean_absolute_difference_in_changes_between_members_as_percent_of_their_mean_size": 56.5}}}, {"quantity": "the level +2/0 with the passivant, in eV over the valence edge of GaN", "methods_and_checks": ["Plane-wave PAW DFT, with waves that fade out about a cutoff of 510 eV and end at 561, the one k-point (¼, ¼, ¼) and 0.01 eV of Gaussian smearing. The meta-GGA r²SCAN and the screened hybrid HSE06 each relaxed all the atoms, at a fixed lattice. The learned potential PET-MAD proposed the forms. Each defect is in its lowest held charge, and a group such as OH is whole unless a note says otherwise. A layer's band edges are calculated apart, in the same functional on a k-mesh, and lined up by the potential at its inner atoms. They are the bulk material's, and lack a thin layer's confinement, though a monolayer's are those of the lone sheet. A crystal's have r²SCAN's shift from spin–orbit coupling, which nothing else has, and a glass's lie in the tails of its bands. Against 10 measured activation energies of H₂'s reaction with dangling bonds and of the H's loss, with zero-point terms, HSE06 was 0.35 eV off on average (16% of their size). That missed our marks, but beat predicting no change between like cases. The others' mean misses were: HISS 0.36 eV (17%), r²SCAN 0.39 eV (18%). At the Si and Ge of a channel, its barriers counted from H₂ in the gas were on average 0.33 eV too low (21%), and its energies to free an H atom 0.48 eV too high (18%). Some of the measured barriers count from H₂ dissolved in the oxide, which could move that first error by 0.1 eV (6%) either way. Those are all in Si, SiGe, SiC or SiO₂, and no other material's, passivant's or step's energy was checked. r²SCAN's anharmonic X–H stretches were on average 2.6% from 12 measured ones, some of them on free surfaces. That failed our check, as it did no better between like cases than predicting no change. Against 10 measured levels of dangling bonds at Si and SiC under SiO₂, HSE06 was 0.58 eV off on average (28% of the gap). That failed our check, as it did no better between like cases than predicting no change. On Si its +1/0 levels were on average 0.31 eV too low (28%), and its 0/−1 levels 0.13 eV too high (12%). On SiC those of a C adatom over a second-layer C, which may not be the measured centre, were 2.01 eV too high (62%). On the hollow site, which was tried afterwards, its +1/0 level was 0.43 eV too low (13%), and its 0/−1 level 0.92 eV too high (28%). Against 46 measured levels of main-group defects in bulk crystals, placed in the middle of such stacks' channels, HSE06 gave a value for 43, and was 0.13 eV off on average (7% of the gap). That missed our marks, but beat predicting no change between like cases. Against 24 measured levels of transition metals placed likewise, HSE06 was 0.18 eV off on average (13% of the gap). That passed our check. Against 9 measured levels in insulators, which are less surely assigned, HSE06 gave a value for 7, and was 0.54 eV off on average (8% of the insulator's calculated gap), mostly too low. That missed our marks, but beat predicting no change between like cases. Against 36 measured valence offsets at insulators, HSE06 was 0.73 eV off on average (36% of their size), mostly too low. That missed our marks, but beat predicting no change between like cases. HSE06's isotropic hyperfine couplings were a median of 22% from 9 measured ones. That missed our marks, but beat predicting no change between like cases. For SiO₂ on the polar faces of GaN, the HSE06 barrier for holes from GaN into amorphous SiO₂, at its (0001) face, is 1.16 eV (53%) under the median of 4 laboratories' measurements, which span 1.4 eV. For SiO₂ on the polar faces of GaN, the HSE06 barrier for holes from GaN into amorphous SiO₂, at its (000-1) face, is 1.60 eV (60%) under the median of 2 laboratories' measurements, which span 1.1 eV. For SiO₂ on the polar faces of GaN, the HSE06 barrier for electrons from GaN into amorphous SiO₂, at its (0001) face, is 0.31 eV (11%) over one laboratory's measurement. For SiO₂ on the polar faces of GaN, the HSE06 barrier for electrons from GaN into amorphous SiO₂, at its (000-1) face, is 1.10 eV (52%) over one laboratory's measurement."], "members": [{"member": "OH", "note": "The stack was built round an H atom at this site, so a larger passivant may have less room than one that was there as the insulator grew. In HSE06's charge +2 the group has come apart, as H268 has left it. With the passivant: In HSE06's charge +2 every held start rebonded, so that the defect left the site at which it was made, or spread into the glass. A level to a charge that stayed includes that rearrangement, which needn't be undone when the carrier returns. With the passivant: In r²SCAN charge +1 lies 0.26 eV lower, by its relaxation alone, once the defect has moved to a site nearby, which isn't counted here.", "HSE06": 0.54, "HISS": 0.78, "TASK": 0.15, "r²SCAN": 0.03}, {"member": "Se in place of the N", "note": "With the passivant: In HSE06's charge +2 every held start rebonded, so that the defect left the site at which it was made, or spread into the glass. A level to a charge that stayed includes that rearrangement, which needn't be undone when the carrier returns.", "HSE06": 0.43, "HISS": 0.58, "TASK": -0.25, "r²SCAN": -0.14}], "agreement": {"margin": 0.05, "HISS against HSE06": {"on_each_member's_sign": {"agree": 2, "disagree": 0}, "on_each_pair's_order": {"agree": 1, "disagree": 0}, "mean_difference": 0.195, "mean_absolute_difference_as_percent_of_the_mean_size": 40.2, "mean_absolute_difference_in_changes_between_members_as_percent_of_their_mean_size": 81.8}, "TASK against HSE06": {"on_each_member's_sign": {"agree": 1, "disagree": 1}, "on_each_pair's_order": {"agree": 1, "disagree": 0}, "mean_difference": -0.535, "mean_absolute_difference_as_percent_of_the_mean_size": 110.3, "mean_absolute_difference_in_changes_between_members_as_percent_of_their_mean_size": 263.6}, "r²SCAN against HSE06": {"on_each_member's_sign": {"agree": 0, "disagree": 1, "too_close_to_tell": 1}, "on_each_pair's_order": {"agree": 1, "disagree": 0}, "mean_difference": -0.54, "mean_absolute_difference_as_percent_of_the_mean_size": 111.3, "mean_absolute_difference_in_changes_between_members_as_percent_of_their_mean_size": 54.5}}}, {"quantity": "the level +1/0 with the passivant, in eV over the valence edge of GaN", "methods_and_checks": ["Plane-wave PAW DFT, with waves that fade out about a cutoff of 510 eV and end at 561, the one k-point (¼, ¼, ¼) and 0.01 eV of Gaussian smearing. The meta-GGA r²SCAN and the screened hybrid HSE06 each relaxed all the atoms, at a fixed lattice. The learned potential PET-MAD proposed the forms. Each defect is in its lowest held charge, and a group such as OH is whole unless a note says otherwise. A layer's band edges are calculated apart, in the same functional on a k-mesh, and lined up by the potential at its inner atoms. They are the bulk material's, and lack a thin layer's confinement, though a monolayer's are those of the lone sheet. A crystal's have r²SCAN's shift from spin–orbit coupling, which nothing else has, and a glass's lie in the tails of its bands. Against 10 measured activation energies of H₂'s reaction with dangling bonds and of the H's loss, with zero-point terms, HSE06 was 0.35 eV off on average (16% of their size). That missed our marks, but beat predicting no change between like cases. The others' mean misses were: HISS 0.36 eV (17%), r²SCAN 0.39 eV (18%). At the Si and Ge of a channel, its barriers counted from H₂ in the gas were on average 0.33 eV too low (21%), and its energies to free an H atom 0.48 eV too high (18%). Some of the measured barriers count from H₂ dissolved in the oxide, which could move that first error by 0.1 eV (6%) either way. Those are all in Si, SiGe, SiC or SiO₂, and no other material's, passivant's or step's energy was checked. r²SCAN's anharmonic X–H stretches were on average 2.6% from 12 measured ones, some of them on free surfaces. That failed our check, as it did no better between like cases than predicting no change. Against 10 measured levels of dangling bonds at Si and SiC under SiO₂, HSE06 was 0.58 eV off on average (28% of the gap). That failed our check, as it did no better between like cases than predicting no change. On Si its +1/0 levels were on average 0.31 eV too low (28%), and its 0/−1 levels 0.13 eV too high (12%). On SiC those of a C adatom over a second-layer C, which may not be the measured centre, were 2.01 eV too high (62%). On the hollow site, which was tried afterwards, its +1/0 level was 0.43 eV too low (13%), and its 0/−1 level 0.92 eV too high (28%). Against 46 measured levels of main-group defects in bulk crystals, placed in the middle of such stacks' channels, HSE06 gave a value for 43, and was 0.13 eV off on average (7% of the gap). That missed our marks, but beat predicting no change between like cases. Against 24 measured levels of transition metals placed likewise, HSE06 was 0.18 eV off on average (13% of the gap). That passed our check. Against 9 measured levels in insulators, which are less surely assigned, HSE06 gave a value for 7, and was 0.54 eV off on average (8% of the insulator's calculated gap), mostly too low. That missed our marks, but beat predicting no change between like cases. Against 36 measured valence offsets at insulators, HSE06 was 0.73 eV off on average (36% of their size), mostly too low. That missed our marks, but beat predicting no change between like cases. HSE06's isotropic hyperfine couplings were a median of 22% from 9 measured ones. That missed our marks, but beat predicting no change between like cases. For SiO₂ on the polar faces of GaN, the HSE06 barrier for holes from GaN into amorphous SiO₂, at its (0001) face, is 1.16 eV (53%) under the median of 4 laboratories' measurements, which span 1.4 eV. For SiO₂ on the polar faces of GaN, the HSE06 barrier for holes from GaN into amorphous SiO₂, at its (000-1) face, is 1.60 eV (60%) under the median of 2 laboratories' measurements, which span 1.1 eV. For SiO₂ on the polar faces of GaN, the HSE06 barrier for electrons from GaN into amorphous SiO₂, at its (0001) face, is 0.31 eV (11%) over one laboratory's measurement. For SiO₂ on the polar faces of GaN, the HSE06 barrier for electrons from GaN into amorphous SiO₂, at its (000-1) face, is 1.10 eV (52%) over one laboratory's measurement."], "members": [{"member": "OH", "note": "In HSE06 these two charges are never the lowest together. The stack was built round an H atom at this site, so a larger passivant may have less room than one that was there as the insulator grew. In HSE06's charge +2 the group has come apart, as H268 has left it. With the passivant: In HSE06's charge +2 every held start rebonded, so that the defect left the site at which it was made, or spread into the glass. A level to a charge that stayed includes that rearrangement, which needn't be undone when the carrier returns. With the passivant: In r²SCAN charge +1 lies 0.26 eV lower, by its relaxation alone, once the defect has moved to a site nearby, which isn't counted here.", "HSE06": 0.22, "HISS": 0.36, "TASK": -0.28, "r²SCAN": -0.18}, {"member": "S in place of the N", "note": "With the passivant: In HSE06's charge +2 every held start rebonded, so that the defect left the site at which it was made, or spread into the glass. A level to a charge that stayed includes that rearrangement, which needn't be undone when the carrier returns.", "HSE06": -0.07, "HISS": 0.02, "TASK": -0.47}, {"member": "Se in place of the N", "note": "In HSE06 these two charges are never the lowest together. With the passivant: In HSE06's charge +2 every held start rebonded, so that the defect left the site at which it was made, or spread into the glass. A level to a charge that stayed includes that rearrangement, which needn't be undone when the carrier returns.", "HSE06": 0.23, "HISS": 0.34, "TASK": -0.25, "r²SCAN": -0.18}], "agreement": {"margin": 0.05, "HISS against HSE06": {"on_each_member's_sign": {"agree": 2, "disagree": 0, "too_close_to_tell": 1}, "on_each_pair's_order": {"agree": 2, "disagree": 0, "too_close_to_tell": 1}, "mean_difference": 0.113, "mean_absolute_difference_as_percent_of_the_mean_size": 65.4, "mean_absolute_difference_in_changes_between_members_as_percent_of_their_mean_size": 16.7}, "TASK against HSE06": {"on_each_member's_sign": {"agree": 1, "disagree": 2}, "on_each_pair's_order": {"agree": 2, "disagree": 0, "too_close_to_tell": 1}, "mean_difference": -0.46, "mean_absolute_difference_as_percent_of_the_mean_size": 265.4, "mean_absolute_difference_in_changes_between_members_as_percent_of_their_mean_size": 33.3}, "r²SCAN against HSE06": {"on_each_member's_sign": {"agree": 0, "disagree": 2}, "on_each_pair's_order": {"agree": 0, "disagree": 0, "too_close_to_tell": 1}, "mean_difference": -0.405, "mean_absolute_difference_as_percent_of_the_mean_size": 180.0, "mean_absolute_difference_in_changes_between_members_as_percent_of_their_mean_size": null}}}]}